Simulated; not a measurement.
{"formula": "PdSb", "space_group": "P6_3/mmc", "property": "optical response and colour of a metal", "method": {"name": "r²SCAN", "program": "dft", "known_error": "In our tests on 21 metals, its reflectance near 633 nm missed the measured one by 4 percentage points in the median, but by 19 to 28 in copper, TiN and AuAl₂, and in an earlier test by 38 in VN."}, "notes": ["The spectrum is that of independent particles, without local fields or spin–orbit coupling. The free electrons' damping isn't calculated, but taken as 0.1 eV. The transitions between bands are smeared by 0.1 eV, and their lifetimes, which would smooth peaks and dips, are left out.", "A reflectance is a flat surface's at normal incidence, and the colour is that of its mirror reflection in daylight. They and ε are means over polarisations. The film is free-standing and has that mean ε, and the sunlight is AM1.5G. The sphere is far smaller than the wavelength, and a value for a range is a mean over photon energy.", "The lowest plasmon is taken as the first energy at which ε₁ rises through zero with an ε₂ under 2, or under 5 if that zero is sharp. The strongest peak of energy loss can lie far higher. Over 8 eV ε₁ often grazes zero, so the plasmon can be many eV wide, and another zero could have counted. Its energy hasn't been tested against measurement."], "structure": {"cell": {"a": 4.11, "c": 5.641}, "sites": [["Pd", "2a", 0, 0, 0], ["Sb", "2c", "1/3", "2/3", 0.25]], "relaxed_in": "r²SCAN", "starting_structure": "a measured one from the Crystallography Open Database"}, "values": {"unscreened_plasma_energy_of_free_electrons_eV": 6.85, "least_unscreened_plasma_energy_over_polarisations_eV": 6.78, "polarisation_of_plasmon_and_onset": "none, as they are those of the mean ε", "lowest_plasmon_eV": 15.25, "interband_onset_eV": null, "reflectance_percent": {"450 nm": 58, "550 nm": 72, "633 nm": 73, "650 nm": 74}, "permittivity_at_633_nm": {"ε1": -16, "ε2": 16}, "interband_ε2": {"0.5 eV": 47, "0.75 eV": 44, "1 eV": 33, "1.25 eV": 30, "1.5 eV": 26, "2 eV": 15, "3 eV": 8.0, "5 eV": 6.3}, "plasmonic_quality_−ε1/ε2_at_633_nm": 0.99, "colour_CIELAB": {"L*": 87, "a*": -3, "b*": 11, "C*": 11}, "sunlight_absorbed_by_an_opaque_piece_percent": 28, "daylight_through_a_10_nm_film_percent": 29, "width_of_hyperbolic_range_eV": 0.0, "absorption_of_a_small_sphere_in_water_um2_per_um3": {"400 to 700 nm": 22, "700 to 1350 nm": 3.7}, "mean_interband_ε2_from_800_to_2500_nm": 36}, "ground_state": {"method": "r²SCAN", "program": "dft", "energy_above_hull_meV_per_atom": 0, "magnetic_order": "none"}, "notes_on_the_results": {"notes": ["The free electrons' plasma energy is 6.85 eV (6.9 across c and 6.8 along c). With the transitions between bands, the lowest plasmon lies at 15.25 eV, where the mean ε₁ rises through zero and ε₂, with the free electrons' part, is 1.1.", "Up to 8 eV, the mean ε₂ of the transitions between bands has a local peak of 48 at 0.6 eV. It is already over 1 at 0.3 eV, the lowest energy that is looked at, so no onset is given. A clear window, in which it stays under 1 just above the plasmon, is looked for only where the plasmon lies under 5 eV.", "At 633 nm, depending on the polarisation, it reflects 75% across c and 68% along c, a contrast of 7 points.", "The absorption of a small sphere of it in water has no strong, clear peak between 0.5 and 5 eV, but rises to 74 μm² per μm³ by 5 eV. The sphere's plasmon needs ε₁ near −3.5 and a small ε₂.", "From 3.38 eV to 4.52 eV, ε₁ is negative for one polarisation and positive for another. But to count as hyperbolic it has to be larger in size than ε₂ in both, and no such range is 0.05 eV wide. Within that stretch it comes nearest at 3.56 eV, where ε is −4.2 + 8.5i across c and 0.96 + 7.4i along c."]}, "run_times": {"this_property": ["r²SCAN single point with independent-particle optics (4 atoms, 968 k-points, 35 empty bands): 2.2 min on 4 vCPUs (AMD EPYC)."]}}